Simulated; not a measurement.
{"formula": "Y6ZnGe2S14", "space_group": "P3", "property": "electric field gradients and quadrupole couplings", "method": {"name": "r²SCAN", "program": "dft", "known_error": "In our tests on 74 crystals, 83 quadrupole couplings of various elements lay typically 10% from the measured ones, and within 25% four times in five, though small ones can be far off."}, "notes": ["The gradients are for atoms at rest. Vzz is the tensor's principal value of largest size. A coupling is the size of eQVzz/h, for the isotope's tabulated quadrupole moment Q (Stone, IAEA, INDC(NDS)-0833, 2021). A site's number counts its element's sites in the structure's order.", "The remaining notes are on the crystal's structure and ground state.", "The gap in r²SCAN is typically 20 to 30% too narrow, by our tests."], "caution": "Some of these results are doubtful; see the notes after them.", "structure": {"cell": {"a": 9.746, "c": 5.917}, "sites": [["Y", "3d", 0.1428, 0.3592, 0], ["Y", "3d", 0.3591, 0.2178, 0.5086], ["Zn", "1a", 0, 0, 0.2921], ["Ge", "1b", "1/3", "2/3", 0.4222], ["Ge", "1c", "2/3", "1/3", 0.9335], ["S", "1b", "1/3", "2/3", 0.7943], ["S", "1c", "2/3", "1/3", 0.3043], ["S", "3d", 0.1015, 0.251, 0.5592], ["S", "3d", 0.0963, 0.5727, 0.2647], ["S", "3d", 0.2483, 0.1457, 0.0785], ["S", "3d", 0.5227, 0.0965, 0.7744]], "relaxed_in": "r²SCAN", "starting_structure": "a calculated one from the Materials Project"}, "values": {"sites": {"Y1": {"Vzz_1e21_V_per_m2": -5.65, "asymmetry": 0.4}, "Y2": {"Vzz_1e21_V_per_m2": -6.0, "asymmetry": 0.39}, "Zn": {"Vzz_1e21_V_per_m2": 0.73, "asymmetry": 0.0, "Vzz_axis": "along c", "isotope": "67Zn", "quadrupole_coupling_size_MHz": 2.16, "highest_NQR_line_MHz": 0.648}, "Ge1": {"Vzz_1e21_V_per_m2": -0.96, "asymmetry": 0.0, "isotope": "73Ge", "quadrupole_coupling_size_MHz": 4.53, "highest_NQR_line_MHz": 0.755}, "Ge2": {"Vzz_1e21_V_per_m2": -1.82, "asymmetry": 0.0, "isotope": "73Ge", "quadrupole_coupling_size_MHz": 8.64, "highest_NQR_line_MHz": 1.44}, "S1": {"Vzz_1e21_V_per_m2": 13.7, "asymmetry": 0.0, "isotope": "33S", "quadrupole_coupling_size_MHz": 23.0, "highest_NQR_line_MHz": 11.5}, "S2": {"Vzz_1e21_V_per_m2": 14.3, "asymmetry": 0.0, "isotope": "33S", "quadrupole_coupling_size_MHz": 24.0, "highest_NQR_line_MHz": 12.0}, "S3": {"Vzz_1e21_V_per_m2": 3.84, "asymmetry": 0.88, "isotope": "33S", "quadrupole_coupling_size_MHz": 6.45, "highest_NQR_line_MHz": 3.62}, "S4": {"Vzz_1e21_V_per_m2": 13.1, "asymmetry": 0.08, "isotope": "33S", "quadrupole_coupling_size_MHz": 21.9, "highest_NQR_line_MHz": 11.0}, "S5": {"Vzz_1e21_V_per_m2": 3.56, "asymmetry": 0.69, "isotope": "33S", "quadrupole_coupling_size_MHz": 5.98, "highest_NQR_line_MHz": 3.22}, "S6": {"Vzz_1e21_V_per_m2": 13.0, "asymmetry": 0.12, "isotope": "33S", "quadrupole_coupling_size_MHz": 21.9, "highest_NQR_line_MHz": 11.0}}}, "ground_state": {"method": "r²SCAN", "program": "dft", "energy_above_hull_meV_per_atom": 11, "magnetic_order": "none"}, "notes_on_the_results": {"notes": ["Where the asymmetry is near 1, Vzz's sign and axis say little."]}, "run_times": {"this_property": ["r²SCAN single point with electric field gradients (23 atoms, 112 k-points): 16 s on 16 vCPUs (AMD EPYC)."]}}